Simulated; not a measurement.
{"formula": "Ba2LaRhO6", "space_group": "Fm-3m", "property": "optical response and colour of a metal", "method": {"name": "r²SCAN", "program": "dft", "known_error": "In our tests on 21 metals, its reflectance near 633 nm missed the measured one by 4 percentage points in the median, but by 19 to 28 in copper, TiN and AuAl₂, and in an earlier test by 38 in VN."}, "notes": ["The spectrum is that of independent particles, without local fields or spin–orbit coupling. The free electrons' damping isn't calculated, but taken as 0.1 eV. The transitions between bands are smeared by 0.1 eV, and their lifetimes, which would smooth peaks and dips, are left out.", "A reflectance is a flat surface's at normal incidence, and the colour is that of its mirror reflection in daylight. They and ε are means over polarisations. The film is free-standing and has that mean ε, and the sunlight is AM1.5G. The sphere is far smaller than the wavelength, and a value for a range is a mean over photon energy. The dip is the lowest clear local minimum from 390 to 750 nm, and its place is only rough.", "These are the figures of the magnetic order that is given, and can change much with that order. The plasma energy and colour can be far off if the moments are false. r²SCAN misplaces the f levels of La, so the transitions from or to them are unreliable.", "The lowest plasmon is taken as the first energy at which ε₁ rises through zero with an ε₂ under 2, or under 5 if that zero is sharp. The strongest peak of energy loss can lie far higher.", "The remaining notes are on the crystal's structure and ground state.", "Without a U, r²SCAN can turn an insulating oxide or halide with moments into a metal.", "r²SCAN can give a metal moments that are too large, or that the real one lacks, and can choose the wrong order."], "caution": "The crystal's structure or ground state is in some doubt; see the notes after the results.", "structure": {"cell": {"a": 8.556}, "sites": [["Ba", "8c", 0.25, 0.25, 0.25], ["La", "4a", 0, 0, 0], ["Rh", "4b", 0.5, 0.5, 0.5], ["O", "24e", 0.272, 0, 0]], "relaxed_in": "r²SCAN", "starting_structure": "a calculated one from the Alexandria database"}, "values": {"unscreened_plasma_energy_of_free_electrons_eV": 1.6, "lowest_plasmon_eV": 0.79, "interband_onset_eV": null, "width_of_clear_window_above_plasmon_eV": 0.5, "reflectance_percent": {"450 nm": 12, "550 nm": 8, "633 nm": 31, "650 nm": 30}, "permittivity_at_633_nm": {"ε1": 3.9, "ε2": 7.4}, "dip_in_reflectance": {"wavelength_nm": 540, "reflectance_percent": 8}, "interband_ε2": {"0.5 eV": 1.0, "0.75 eV": 0.12, "1 eV": 0.06, "1.25 eV": 0.82, "1.5 eV": 1.6, "2 eV": 6.6, "3 eV": 0.49, "5 eV": 4.4}, "colour_CIELAB": {"L*": 44, "a*": 29, "b*": 6, "C*": 30}, "sunlight_absorbed_by_an_opaque_piece_percent": 80, "daylight_through_a_10_nm_film_percent": 78, "absorption_of_a_small_sphere_in_water_um2_per_um3": {"400 to 700 nm": 8.3, "700 to 1350 nm": 2.1}, "mean_interband_ε2_from_800_to_2500_nm": 0.59}, "ground_state": {"method": "r²SCAN", "program": "dft", "energy_above_hull_meV_per_atom": 0, "magnetic_order": "ferromagnetic"}, "notes_on_the_results": {"notes": ["With the transitions between bands, the lowest plasmon lies at 0.79 eV, where the mean ε₁ rises through zero and ε₂, with the free electrons' part, is 0.60.", "Up to 8 eV, the mean ε₂ of the transitions between bands has local peaks of 7.3 at 2.0 eV, 6.5 at 4.5 eV and 6.8 at 6.6 eV. It is already over 1 at 0.3 eV, the lowest energy that is looked at, so no onset is given. But it falls under 1 higher up. Counting only energies below 5 eV, it stays there longest from 2.80 eV, and that stretch ends at 3.96 eV. It stays under 1 from the plasmon up to 1.29 eV, which is a clear window of 0.50 eV.", "Between 0.5 and 5 eV, a small sphere of it in water absorbs with its most prominent peak at 0.65 eV, where its cross-section for each volume is 56 μm² per μm³ and ε is −3.3 + 1.2i. The sphere's plasmon needs ε₁ near −3.5 and a small ε₂.", "The remaining notes are on the crystal's structure and ground state.", "The Rh ions lie on a symmetry axis and, by a rough count from the net moment, may have their d level partly filled. Uniform strains that split it led to no clearly lower state, but no run started from a Jahn–Teller distortion that alternates from ion to ion. So r²SCAN could have missed a gap that needs such a distortion, or an order of the orbitals or charges.", "The ground state leaves out spin–orbit coupling, which is strong on Rh, and can change or remove the moments, and with them the order and any gap."]}, "run_times": {"this_property": ["r²SCAN single point with independent-particle optics (10 atoms, 8×8×8 k-mesh, 75 empty bands, k·p interpolation between the k-points, spin-polarised): 16 min on 4 vCPUs (AMD EPYC)."]}}